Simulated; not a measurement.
{"formula": "Na2CuBe2O4", "space_group": "C2/m", "property": "magnetic ground state among collinear orders", "method": {"name": "r²SCAN", "program": "dft", "known_error": "On insulators without a U in our tests, it told rightly whether a magnet has a net moment or is an antiferromagnet in 124 of 135, missed measured ordered moments by 0.4 μB on average, and gave an order to 9 of 22 that really have none. Its competing phases and elements may have used any of our builds. Put on one zero, their energies agreed within 0.13 meV per atom in nine of ten, but about one magnetic run in fifty ended in another state."}, "notes": ["The moments are spins alone, and a site's is that within a sphere whose radius is about 0.4 of its atom's shortest bond.", "A label such as O2 counts that element's sites, in the structure's order.", "r²SCAN binds monovalent Cu in oxides too weakly against divalent Cu and the metal, by about 0.1 eV for each Cu atom in our test against measurement. So it makes Cu₂O unstable against CuO and Cu, though the real one is stable."], "caution": "Some of these results are doubtful; see the notes after them.", "structure": {"cell": {"a": 13.62, "b": 2.83, "c": 5.05, "beta": 94.68}, "sites": [["Na", "4i", 0.1496, 0, 0.5765], ["Cu", "2a", 0, 0, 0], ["Be", "4i", 0.3115, 0, 0.9655], ["O", "4i", 0.2211, 0, 0.1865], ["O", "4i", 0.4184, 0, 0.1233]], "relaxed_in": "r²SCAN", "starting_structure": "a calculated one from the Alexandria database"}, "values": {"magnetic_order": "antiferromagnetic", "kind_of_order_is_decided_in_this_method": true, "net_moment_μB_per_formula_unit": 0.0, "site_moments_μB": {"Cu": [0.64, -0.64], "O2": [0.15, -0.15, 0.0]}, "list_of_orders": [{"order": "the ground state's order (spins opposed in half of the Cu–Cu pairs at 2.83 Å, all at 5.05 Å and 3/4 at 6.95 Å)", "energy_meV_per_magnetic_atom": -4.3}, {"order": "spins opposed in half of the Cu–Cu pairs at 2.83 Å, half at 5.05 Å and 3/4 at 6.95 Å", "energy_meV_per_magnetic_atom": -4.2}, {"order": "spins opposed in half of the Cu–Cu pairs at 2.83 Å, all at 5.05 Å and 1/4 at 6.95 Å", "energy_meV_per_magnetic_atom": -4.2}, {"order": "spins opposed in half of the Cu–Cu pairs at 2.83 Å, half at 5.05 Å and 1/4 at 6.95 Å", "energy_meV_per_magnetic_atom": -4.1}, {"order": "parallel spins", "energy_meV_per_magnetic_atom": 0}, {"order": "spins opposed in all of the Cu–Cu pairs at 2.83 Å, all at 5.05 Å and half at 6.95 Å", "energy_meV_per_magnetic_atom": 15.3}]}, "ground_state": {"method": "r²SCAN", "program": "dft", "energy_above_hull_meV_per_atom": 33}, "notes_on_the_results": {"notes": ["By their coarse meshes of k-points, the list's energies can be several meV off.", "Spins are opposed in half of the Cu–Cu pairs at 2.83 Å.", "This is the lowest state found from 11 collinear starts. The list's distances and energies, per Cu, are from rougher runs with fewer k-points, on the structure relaxed from parallel spins. With the two compared states relaxed and with the full k-points, this state lies 4.7 meV per Cu below parallel spins. The list leaves out further states, from −0.5 up.", "Without a U, the gap in r²SCAN of a compound with moments on an open d shell can be several times too narrow."]}}